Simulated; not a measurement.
{"formula": "LaCuON", "space_group": "P4/nmm", "property": "optical response and colour of a metal", "method": {"name": "r²SCAN", "program": "dft", "known_error": "In our tests on 21 metals, its reflectance near 633 nm missed the measured one by 4 percentage points in the median, but by 19 to 28 in copper, TiN and AuAl₂, and in an earlier test by 38 in VN."}, "notes": ["The spectrum is that of independent particles, without local fields or spin–orbit coupling. The free electrons' damping isn't calculated, but taken as 0.1 eV. The transitions between bands are smeared by 0.1 eV, and their lifetimes, which would smooth peaks and dips, are left out.", "A reflectance is a flat surface's at normal incidence, and the colour is that of its mirror reflection in daylight. They and ε are means over polarisations. The film is free-standing and has that mean ε, and the sunlight is AM1.5G. The sphere is far smaller than the wavelength, and a value for a range is a mean over photon energy. The dip is the lowest clear local minimum from 390 to 750 nm, and its place is only rough.", "r²SCAN puts the filled d bands of Cu too high, so any transitions from them begin too low, in a true metal by some tenths of an eV. These are the figures of the magnetic order that is given, and can change much with that order. The plasma energy and colour can be far off if the moments are false. r²SCAN misplaces the f levels of La, so the transitions from or to them are unreliable.", "The lowest plasmon is taken as the first energy at which ε₁ rises through zero with an ε₂ under 2, or under 5 if that zero is sharp. The strongest peak of energy loss can lie far higher. Over 8 eV ε₁ often grazes zero, so the plasmon can be many eV wide, and another zero could have counted. Its energy hasn't been tested against measurement.", "The remaining notes are on the crystal's structure and ground state.", "r²SCAN can give a metal moments that are too large, or that the real one lacks, and can choose the wrong order."], "caution": "The crystal's structure or ground state is in some doubt; see the notes after the results.", "structure": {"origin_choice": 2, "cell": {"a": 3.901, "c": 7.567}, "sites": [["La", "2c", 0.25, 0.25, 0.3293], ["Cu", "2a", 0.75, 0.25, 0], ["O", "2b", 0.75, 0.25, 0.5], ["N", "2c", 0.25, 0.25, 0.9105]], "relaxed_in": "r²SCAN", "starting_structure": "a calculated one from the Open Quantum Materials Database"}, "values": {"unscreened_plasma_energy_of_free_electrons_eV": 1.74, "least_unscreened_plasma_energy_over_polarisations_eV": 0.23, "polarisation_of_plasmon_and_onset": "across c", "lowest_plasmon_eV": 13.1, "interband_onset_eV": null, "reflectance_percent": {"450 nm": 25, "550 nm": 23, "633 nm": 20, "650 nm": 22}, "permittivity_at_633_nm": {"ε1": 4.2, "ε2": 2.8}, "dip_in_reflectance": {"wavelength_nm": 610, "reflectance_percent": 18}, "interband_ε2": {"0.5 eV": 6.1, "0.75 eV": 3.3, "1 eV": 2.4, "1.25 eV": 6.2, "1.5 eV": 5.5, "2 eV": 2.5, "3 eV": 7.3, "5 eV": 3.8}, "colour_CIELAB": {"L*": 53, "a*": 0, "b*": -7, "C*": 7}, "sunlight_absorbed_by_an_opaque_piece_percent": 73, "daylight_through_a_10_nm_film_percent": 70, "width_of_hyperbolic_range_eV": 0.11, "absorption_of_a_small_sphere_in_water_um2_per_um3": {"400 to 700 nm": 8.9, "700 to 1350 nm": 5.5}, "mean_interband_ε2_from_800_to_2500_nm": 4.4}, "ground_state": {"method": "r²SCAN", "program": "dft", "energy_above_hull_meV_per_atom": 382, "magnetic_order": "ferromagnetic", "kind_of_order_is_decided_in_this_method": false}, "notes_on_the_results": {"notes": ["The free electrons' plasma energy is 1.74 eV (2.1 across c and 0.2 along c). The plasmon is given for light polarised across c, where the crystal conducts best. That polarisation's ε₁ first rises through zero at 0.76 eV, but with an ε₂ of 5.9 that is too damped to count as a plasmon. The lowest zero that is sharp, or has little loss, is the plasmon at 13.10 eV.", "Up to 8 eV, the mean ε₂ of the transitions between bands has local peaks of 7.4 at 1.4 eV, 8.1 at 3.1 eV and 6.7 at 7.0 eV. For light polarised across c, the ε₂ of the transitions between bands is already over 1 at 0.3 eV, the lowest energy that is looked at, so no onset is given. A clear window, in which it stays under 1 just above the plasmon, is looked for only where the plasmon lies under 5 eV.", "At 633 nm, depending on the polarisation, it reflects 19% across c and 22% along c, a contrast of 3 points.", "Between 0.5 and 5 eV, a small sphere of it in water absorbs with its most prominent peak at 3.34 eV, where its cross-section for each volume is 30 μm² per μm³ and ε is 0.82 + 5.6i for the polarisation that absorbs most. The sphere's plasmon needs ε₁ near −3.5 and a small ε₂.", "From 0.3 eV, the lowest energy that is looked at, to 0.41 eV the crystal is hyperbolic: ε₁ is negative for one polarisation and positive for another, and in both larger in size than ε₂. The loss matters least at 0.32 eV, where ε is −32 + 30i across c and 6.0 + 0.18i along c. Its upper end is set by the negative ε₁, and just beyond it ε is −17 + 18i across c.", "The remaining notes are on the crystal's structure and ground state.", "Started from a learned potential's guess instead, DFT relaxes the crystal into another form, with space group P4/nmm and 15.37 Å³ per atom, which is 42 meV per atom lower, and which the energy above the hull doesn't count.", "The magnetic order is undecided, since the lowest states are too close to rank with confidence."]}, "run_times": {"this_property": ["r²SCAN single point with independent-particle optics (8 atoms, 784 k-points, 196-point k-mesh for the optics, 102 bands, k·p interpolation between the k-points, spin-polarised): 2.0 min on 4 vCPUs (AMD EPYC)."]}}